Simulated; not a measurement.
{"formula": "Zr12IrIn3", "space_group": "P4/mmm", "property": "Mössbauer parameters", "of": {"nucleus": "193Ir"}, "method": {"name": "r²SCAN", "program": "dft", "known_error": "These runs use's own PAW data, which differ from the ground state's."}, "notes": ["Spin–orbit coupling is left out, which can move the gradients at and beside Ir and In. In our tests it moved some heavy elements' by next to nothing, and Bi's in Bi₂Se₃ by over half."], "values": {"sites": {"Ir": {"isomer_shift_mm_per_s": 1.48, "quadrupole_splitting_mm_per_s": 1.15, "Vzz_1e21_V_per_m2": 7.45, "asymmetry": 0, "Vzz_axis": "along c"}}}, "structure": {"cell": {"a": 4.515, "c": 17.067}, "sites": [["Zr", "1a", 0, 0, 0], ["Zr", "1b", 0, 0, 0.5], ["Zr", "2g", 0, 0, 0.2395], ["Zr", "4i", 0, 0.5, 0.109], ["Zr", "4i", 0, 0.5, 0.3716], ["Ir", "1c", 0.5, 0.5, 0], ["In", "1d", 0.5, 0.5, 0.5], ["In", "2h", 0.5, 0.5, 0.2414]], "relaxed_in": "r²SCAN", "starting_structure": "a calculated one from the Alexandria database"}, "ground_state": {"method": "r²SCAN", "program": "dft", "energy_above_hull_meV_per_atom": 75, "magnetic_order": "none"}, "notes_on_the_results": {"notes": ["The parameters are for atoms at rest. Velocities are for the γ ray of 73 keV. The splitting has the sign of eQVzz, for the ground level's tabulated quadrupole moment Q of +751 mb (Stone, IAEA, INDC(NDS)-0833, 2021).", "By Löwdin's projections in the DFT code, Ir's d orbitals hold 7.94 electrons, and dxy + dx²−y² − (dxz + dyz)/2 − dz² is −0.03, with z along the axis of Vzz. These counts move charge from anions to cations, so they compare only between sites with like neighbours, and to about 0.03 electron. A positive imbalance makes Vzz more positive, but uneven p orbitals, which aren't counted, often outweigh it.", "The isomer shift is against Ir metal, from the density at the nucleus by a straight line that is fitted to the measured shifts of 7 sites. So few sites make the known error itself unsure, and five of them are complex ions, which we calculated in salts of our own choice."]}, "run_times": {"this_property": ["r²SCAN single point with electric field gradients (16 atoms, 588 k-points): 2.0 min on 4 vCPUs (Intel Xeon).", "r²SCAN single point with electric field gradients on a coarser k-mesh as a check (16 atoms, 256 k-points): 47 s on 4 vCPUs (Intel Xeon).", "r²SCAN single point (16 atoms, 256 k-points): 60 s on 4 vCPUs (Intel Xeon).", "Together these used 15 vCPU-minutes."]}}